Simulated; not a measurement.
{"formula": "YbNiGa2", "space_group": "Cmcm", "property": "plasma frequency and Fermi velocity", "method": {"name": "r²SCAN", "program": "The DFT code and BoltzTraP2 26.3.1", "known_error": "In our tests on 28 metals, its plasma frequencies missed the measured ones by 13% in the median and were mostly too high, most of all in the magnets Fe and FeSn, at 1.7 and 2.6 times the measured."}, "notes": ["BoltzTraP2 interpolated the bands from 4808 irreducible k-points. The sums over the Fermi surface are at 300 K, without spin–orbit coupling. The plasma frequency is Drude's, unscreened. All electrons are taken to have one mean free path λ, which isn't calculated. Correlations that make electrons heavier are left out.", "The remaining notes are on the crystal's structure and ground state.", "One compound that might be among its lowest competing phases, Yb₂Ni₅Ga₅ (structure by analogy, space group Pm, with 36 atoms in its primitive cell), went uncalculated, so the energy above the hull may be too low.", "r²SCAN binds trivalent Yb too weakly, by about 0.6 eV for each Yb atom beyond its usual error, and divalent YbCl₂ by 0.4, in our tests against measurement. It also puts Yb's filled 4f levels too high, which narrows the gap of a compound of divalent Yb or closes it."], "caution": "The crystal's structure or ground state is in some doubt; see the notes after the results.", "values": {"plasma_frequency_eV": 4.05, "rms_fermi_velocity_1e5_m_per_s": 3.51, "resistivity_times_mean_free_path_1e-16_ohm_m2": 11.2, "lowest_plasma_frequency_eV": 3.47, "highest_plasma_frequency_eV": 4.44, "resistivity_times_mean_free_path_along_best_axis_1e-16_ohm_m2": 9.34, "resistivity_times_mean_free_path_along_worst_axis_1e-16_ohm_m2": 13.9}, "structure": {"cell": {"a": 4.004, "b": 10.097, "c": 6.781}, "sites": [["Yb", "4c", 0, 0.0611, 0.25], ["Ni", "4c", 0, 0.7842, 0.25], ["Ga", "8f", 0, 0.3451, 0.0552]], "relaxed_in": "r²SCAN", "starting_structure": "a calculated one from the Materials Project"}, "ground_state": {"method": "r²SCAN", "program": "dft", "energy_above_hull_meV_per_atom": 0, "magnetic_order": "none"}, "notes_on_the_results": {"notes": ["The plasma frequency is 4.44 eV along a, 4.17 along c and 3.47 along b, with a root mean square of 4.05. On their own k-mesh, these sums have 0.87 states per eV and atom at the Fermi level.", "The resistivity times λ is 9.34 × 10⁻¹⁶ Ω m² along a, 11.2 along c and 13.9 along b, with a harmonic mean of 11.2.", "The remaining notes are on the crystal's structure and ground state.", "Learned potentials relaxed some other structures of this formula and put them higher, and DFT didn't calculate them, so one may still be lower.", "Spin–orbit coupling takes the ground state's density of states at the Fermi level from 0.90 to 1.93 per eV per atom. So large a change may come from a sharp peak, and is then unreliable."]}, "run_times": {"this_property": ["r²SCAN single point with band energies (8 atoms, 320 k-points, bands at 102 k-points): 44 s on 4 vCPUs (AMD EPYC).", "r²SCAN single point with band energies, 12 runs (8 atoms, 320 k-points): from 17 s (bands at 264 k-points) to 51 s (bands at 1,202 k-points) on 16 vCPUs (AMD EPYC), summing to 6.2 min.", "BoltzTraP2, band interpolation and Boltzmann transport, 4 runs (8 atoms, 19 bands): from 12 s (102 irreducible k-points) to 31 s (1,751 irreducible k-points) on 4 vCPUs (Intel Xeon), summing to 73 s.", "BoltzTraP2, band interpolation and Boltzmann transport (8 atoms, 19 bands, 4,808 irreducible k-points): 1.7 min on 32 vCPUs (AMD EPYC).", "Together these used 2.7 vCPU-hours."]}}